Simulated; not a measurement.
{"formula": "BaB2Se6", "space_group": "Cmce", "property": "relaxed structure and formation energy", "method": {"name": "r²SCAN", "program": "dft", "known_error": "On compounds other than oxides and halides in our tests, it missed measured formation enthalpies by 0.06 eV per atom and volumes by 1.6% on average. Its competing phases and elements may have used any of our builds. Put on one zero, their energies agreed within 0.13 meV per atom in nine of ten, but about one magnetic run in fifty ended in another state."}, "notes": ["A learned potential took the relaxation's first steps, and DFT finished it. No distortion of lower symmetry was looked for, except any that an order of spins or orbitals brings, so the crystal may be unstable against one.", "The hull is built from a list of measured and predicted phases of these elements, in the same method. Most of those were relaxed by a learned potential and then loosely by DFT, which in a few left the potential's cell as it was.", "A label such as Se1 counts that element's sites, in the structure's order.", "The formation energy is relative to bcc Ba, α-rhombohedral B and trigonal Se.", "Our list of phases has no other structure of this formula, so none was compared.", "The gap in r²SCAN is typically 20 to 30% too narrow, by our tests."], "values": {"formation_energy_eV_per_atom": -0.696, "energy_above_hull_meV_per_atom": 4, "cohesive_energy_eV_per_atom": 3.98, "band_gap_eV": 2.05, "gap_is_direct": false, "least_direct_gap_eV": 2.07, "density_g_per_cm3": 4.55, "volume_Å3_per_atom": 25.68, "magnetic_order": "none", "dimensions_of_bonding": 3, "is_polar": false, "nearest_neighbours_Å": {"B–Se": 2.04, "Ba–Se": 3.41}, "neighbours": {"Ba": "12 Se at 3.41 to 3.90 Å", "B": "4 Se (2 at 2.04 and 2 at 2.08 Å)", "Se1": "2 B at 2.08 Å (77° apart) and 2 Ba at 3.41 and 3.90 Å", "Se2": "1 B at 2.04 Å, 1 Se at 2.38 Å (B–Se–Se 97°) and 2 Ba at 3.53 and 3.75 Å"}, "shortest_distances_of_other_pairs_Å": {"Ba–B": 4.07}, "lowest_mixture_of_other_formulas": [{"formula": "Ba2B4Se13", "space_group": "P2_1/c", "share_of_atoms": 0.844, "formation_energy_eV_per_atom": -0.669, "structure_is_from": "the Materials Project"}, {"formula": "BaB2Se4", "space_group": "Cc", "share_of_atoms": 0.156, "formation_energy_eV_per_atom": -0.87, "structure_is_by_analogy": true}], "energy_above_that_mixture_meV_per_atom": 4}, "measured": ["Measured at an unlisted temperature: a = 11.326 Å, b = 7.659 Å and c = 10.315 Å (Hammerschmidt et al., Zeitschrift für anorganische und allgemeine Chemie, 2002; COD 1510647). The relaxed volume is 3.3% larger. In the measured cell, the relaxed fractional coordinates put every atom within 0.03 Å of its measured place.", "Measured: volume 24.85 Å³/atom (diffraction)."], "structure": {"cell": {"a": 11.398, "b": 7.715, "c": 10.515}, "sites": [["Ba", "4a", 0, 0, 0], ["B", "8d", 0.3867, 0, 0], ["Se", "8f", 0, 0.0993, 0.3634], ["Se", "16g", 0.208, 0.1853, 0.5921]], "relaxed_in": "r²SCAN", "before_relaxation": {"source": "a measured one from the Crystallography Open Database", "space_group": "Cmce", "cell": {"a": 11.326, "b": 7.659, "c": 10.315}, "sites": [["Ba", "4a", 0, 0, 0], ["B", "8d", 0.3865, 0, 0], ["Se", "8f", 0, 0.1012, 0.3615], ["Se", "16g", 0.2099, 0.1855, 0.5941]]}}, "notes_on_the_results": {"notes": ["Through its 12 Se, Ba shares edges with 4 Ba and 6 B, and corners with 4 Ba and 4 B. Through its 4 Se, B shares edges with 3 Ba and 1 B, and corners with 2 Ba.", "The strongest bonds, judged by their lengths, form a three-dimensional network, which would be layers without the Ba–Se bonds of 3.90 Å or more.", "The relaxed crystal is itself among the listed phases, one from the Materials Project, and the Materials Project or the COD lists a sample in its space group.", "No moments survive from a start with parallel spins.", "The band gap is indirect, from the zone-boundary point k = (1, 0, 0) to a point near k = (0.56, 0, 0). At their nearest, the two edges' k-points lie 0.25 Å⁻¹ apart. The least direct gap lies at the zone-boundary point k = (1, 0, 0). Here k is in the reciprocal axes of the conventional cell."]}, "run_times": {"relaxation_and_ground_state": ["r²SCAN single point (18 atoms, 24 k-points, spin-polarised): 30 s on 4 vCPUs (AMD EPYC).", "r²SCAN relaxation, 2 runs (18 atoms): 8 s (96 k-points, 2 steps) and 18 s (24 k-points, 9 steps) on 16 vCPUs (AMD EPYC).", "r²SCAN single point with band energies (18 atoms, 24 k-points, bands at 45 k-points): 13 s on 16 vCPUs (AMD EPYC).", "r²SCAN single point with band energies (18 atoms, 24 k-points, bands at 20 k-points): 27 s on 4 vCPUs (AMD EPYC).", "Together these used 14 vCPU-minutes."]}}